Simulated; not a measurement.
{"formula": "InGaSe2", "space_group": "I4/mcm", "property": "surface energy and work function", "of": {"face": "(2 1 1)", "termination": "InGa, with Se at 0.27 Å beneath it as cut"}, "method": {"name": "r²SCAN+rVV10 on a slab", "program": "dft", "known_error": "In our r²SCAN tests, work functions were 0.2 eV too low on average and up to 0.7 (37 faces of 16 crystals), and five elements' mean surface energies within 21% of measurement; compounds' are untested."}, "notes": ["The surface stress is rough: in our test on one face of a metal, it went from 0.8 to 1.9 N/m with the mesh and the thickness.", "The cut breaks 12.3 In–Se (3.39 Å), 3.1 Ga–Se (2.43 Å) and 1.5 In–In (3.15 Å) bonds per nm², for the two new faces together.", "The slab is bare and stoichiometric. A learned potential (PET-OMat) chose its cut and starting positions, from which r²SCAN+rVV10 relaxed it, with its middle held. A reconstruction may have been missed, and no other thickness was tried.", "The remaining notes are on the crystal's structure and ground state.", "A real form can lie above another if it is made at high pressure or temperature. DFT can also misrank two forms, as r²SCAN puts rutile above anatase, and hcp Co above bcc."], "caution": "Some of these results are doubtful; see the notes after them.", "structure": {"cell": {"a": 8.016, "c": 6.296}, "sites": [["In", "4a", 0, 0, 0.25], ["Ga", "4b", 0, 0.5, 0.25], ["Se", "8h", 0.1632, 0.6632, 0]], "relaxed_in": "r²SCAN+rVV10", "starting_structure": "a calculated one from the Materials Project", "slab": {"atoms": 32, "thickness_A": 12.5, "surface_cell": {"a": 6.48, "b": 10.19, "gamma": 79.3}}}, "values": {"surface_energy_J_per_m2": 0.41, "work_function_eV": null, "tensile_surface_stress_averaged_over_directions_N_per_m": -0.1, "outer_atoms_move_out_from_slab_middle_A": {"Ga": -0.71, "In": -0.27}}, "ground_state": {"method": "r²SCAN+rVV10", "program": "dft", "energy_above_hull_meV_per_atom": 86, "magnetic_order": "none"}, "notes_on_the_results": {"notes": ["The crystal has next to no gap, but the slab has one of 0.76 eV, and its Fermi level is taken at the middle of that. So its levels are unreliable, and aren't given as values.", "Relaxed in a learned potential, the crystal itself gains a little by distorting, which may have lowered this surface energy by up to 0.03 J/m².", "The remaining notes are on the crystal's structure and ground state.", "Another structure of this formula, one from the Materials Project in space group I4/mcm too but with its atoms arranged differently, lies 47 meV per atom below the crystal.", "The ground state's bands, in r²SCAN+rVV10, touch or overlap only slightly, and that functional can close a real gap."]}, "run_times": {"this_property": ["The learned potential PET-OMat, first guess at the structure, which DFT may not use (8 atoms): 12 s on 4 vCPUs (Intel Xeon).", "The learned potential PET-OMat, screening and relaxations of candidate slabs, 4 runs (at most 112 atoms): from 50 s (1 face) to 4.0 min (13 faces) on 16 vCPUs, summing to 7.8 min.", "r²SCAN+rVV10 relaxation in a fixed cell, 4 runs (cell with vacuum): from 62 s (24 atoms, 36 k-points, 5 steps) to 98 s (40 atoms, 18 k-points, 6 steps) on 16 vCPUs (AMD EPYC), summing to 5.4 min.", "r²SCAN+rVV10 single point, 7 runs: from 22 s (8 atoms, 1,134 k-points) to 88 s (40 atoms, 36 k-points, cell with vacuum) on 16 vCPUs (AMD EPYC), summing to 6.3 min.", "r²SCAN+rVV10 single point with band energies, 3 runs (cell with vacuum): from 60 s (24 atoms, 81 k-points, bands at 20 k-points) to 2.3 min (40 atoms, 36 k-points, bands at 17 k-points) on 16 vCPUs (AMD EPYC), summing to 4.7 min.", "Together these used 6.5 vCPU-hours.", "These runs were for 4 cuts of its faces together."]}}